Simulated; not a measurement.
{"formula": "KNa2GaO3", "space_group": "Pnma", "property": "electric field gradients and quadrupole couplings", "method": {"name": "r²SCAN", "program": "dft", "known_error": "In our tests on 74 crystals, 83 quadrupole couplings of various elements lay typically 10% from the measured ones, and within 25% four times in five, though small ones can be far off."}, "notes": ["The gradients are for atoms at rest. Vzz is the tensor's principal value of largest size. A coupling is the size of eQVzz/h, for the isotope's tabulated quadrupole moment Q (Stone, IAEA, INDC(NDS)-0833, 2021). A site's number counts its element's sites in the structure's order.", "The remaining notes are on the crystal's structure and ground state.", "The gap in r²SCAN is typically 20 to 30% too narrow, by our tests."], "values": {"sites": {"K": {"Vzz_1e21_V_per_m2": -3.65, "asymmetry": 0.06, "isotope": "39K", "quadrupole_coupling_size_MHz": 5.33, "highest_NQR_line_MHz": 2.67}, "Na": {"Vzz_1e21_V_per_m2": 1.12, "asymmetry": 0.3, "isotope": "23Na", "quadrupole_coupling_size_MHz": 2.82, "highest_NQR_line_MHz": 1.43}, "Ga": {"Vzz_1e21_V_per_m2": -8.53, "asymmetry": 0.22, "Vzz_axis": "at 28° to its shortest bond (to O)", "isotope": "69Ga", "quadrupole_coupling_size_MHz": 35.3, "highest_NQR_line_MHz": 17.8}, "O1": {"Vzz_1e21_V_per_m2": 9.69, "asymmetry": 0.08, "isotope": "17O", "quadrupole_coupling_size_MHz": 6.0, "highest_NQR_line_MHz": 1.8}, "O2": {"Vzz_1e21_V_per_m2": 6.4, "asymmetry": 0.0, "isotope": "17O", "quadrupole_coupling_size_MHz": 3.96, "highest_NQR_line_MHz": 1.19}, "O3": {"Vzz_1e21_V_per_m2": 6.11, "asymmetry": 0.1, "isotope": "17O", "quadrupole_coupling_size_MHz": 3.78, "highest_NQR_line_MHz": 1.13}}}, "structure": {"cell": {"a": 6.486, "b": 6.131, "c": 10.15}, "sites": [["K", "4c", 0.1592, 0.25, 0.4653], ["Na", "8d", 0.0108, 0.0095, 0.769], ["Ga", "4c", 0.169, 0.25, 0.0103], ["O", "4a", 0, 0, 0], ["O", "4c", 0.2799, 0.25, 0.1753], ["O", "4c", 0.3289, 0.25, 0.8623]], "relaxed_in": "r²SCAN", "starting_structure": "a calculated one from the Materials Project"}, "ground_state": {"method": "r²SCAN", "program": "dft", "energy_above_hull_meV_per_atom": 0, "magnetic_order": "none"}, "notes_on_the_results": {"notes": ["By Löwdin's projections, Ga's p orbital along the axis of Vzz holds 0.49 electrons, and the two across it 0.50 each on average. These counts move charge from anions to cations, so they compare only between sites with like neighbours, and to about 0.03 electron. In our tests an imbalance of under 0.2 electron followed the gradient poorly."]}, "run_times": {"this_property": ["r²SCAN single point with electric field gradients (28 atoms, 90 k-points): 11 s on 16 vCPUs (AMD EPYC).", "r²SCAN single point (28 atoms, 90 k-points): 14 s on 16 vCPUs (AMD EPYC).", "Together these used 6.7 vCPU-minutes."]}}